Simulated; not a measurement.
{"material": "amorphous As₃₀Te₅₉Se₁₁", "nominal_atomic_percent": {"As": 30.0, "Se": 11.0, "Te": 59.0}, "how_its_cells_were_made": "A learned potential (a NEP) cooled 6 melts of about 100 atoms (starting temperature 1200 K) at 0.7 K/ps, under 0.3 GPa, and another, PET-MAD, annealed them. VASP, in r²SCAN+rVV10 without spin, then relaxed each glass's atoms and volume at 0 K. The melts were cooled under a load, which was chosen to bring six trial glasses near their measured densities. So fast a quench leaves more disorder than a real glass has, and the composition may really crystallise or unmix.", "cell": "Number 5 of 6. One cell's values scatter about the glass's.", "atoms_in_the_cell": {"As": 30, "Se": 11, "Te": 59}, "structure": {"method": "A learned potential's quench, last relaxed in r²SCAN+rVV10 by our DFT code.", "cubic_cell_side_angstrom": 14.852, "positions_angstrom": {"As": [[2.26, 4.97, 14.34], [1.59, 0.89, 3.37], [2.18, 12.01, 11.87], [4.95, 0.03, 10.54], [5.88, 0.24, 12.87], [6.32, 12.5, 1.58], [10.35, 8.45, 0.94], [4.09, 8.66, 10.39], [13.3, 13.29, 6.58], [11.12, 11.14, 12.35], [1.97, 10.06, 5.3], [2.73, 11.6, 3.45], [1.91, 1.58, 5.78], [9.4, 6.9, 9.9], [13.75, 7.47, 5.9], [8.84, 14.17, 3.47], [12.04, 12.4, 3.22], [5.03, 8.19, 4.08], [14.49, 2.13, 2.51], [12.43, 4.87, 8.12], [13.93, 13.7, 13.0], [6.64, 2.61, 12.6], [9.41, 10.29, 2.36], [7.67, 10.06, 11.23], [12.74, 1.11, 3.96], [13.44, 4.46, 11.34], [13.95, 8.41, 1.2], [4.38, 3.03, 11.6], [2.05, 5.64, 11.95], [6.06, 12.64, 10.46]], "Se": [[7.1, 6.75, 9.31], [3.01, 2.69, 2.5], [14.58, 2.48, 6.33], [5.57, 9.18, 12.24], [14.73, 4.7, 14.77], [0.99, 9.85, 0.78], [7.1, 12.43, 3.85], [11.58, 13.36, 13.25], [12.22, 9.89, 0.33], [4.41, 5.42, 11.66], [9.33, 8.45, 11.88]], "Te": [[2.41, 14.46, 10.99], [11.35, 6.89, 2.81], [13.95, 9.62, 4.41], [12.84, 6.67, 9.99], [4.63, 2.53, 7.86], [14.43, 13.08, 4.22], [2.3, 5.73, 7.83], [9.46, 4.63, 11.28], [6.81, 3.36, 9.32], [8.01, 13.99, 11.83], [2.05, 8.27, 12.05], [9.72, 1.99, 6.48], [13.83, 10.81, 7.47], [7.76, 5.93, 13.93], [7.23, 9.37, 8.71], [14.31, 1.29, 8.68], [14.62, 4.42, 3.8], [11.53, 3.1, 10.03], [5.55, 1.13, 1.95], [4.66, 6.99, 6.76], [8.58, 6.33, 3.11], [9.29, 3.14, 2.12], [2.74, 2.46, 13.66], [7.63, 1.46, 4.66], [11.63, 14.72, 1.93], [11.54, 8.3, 7.12], [5.48, 3.73, 5.56], [4.42, 9.91, 6.64], [13.55, 10.28, 11.86], [3.97, 11.8, 13.83], [13.82, 1.48, 13.23], [13.79, 6.87, 13.84], [2.63, 4.24, 4.56], [7.92, 14.74, 1.05], [14.82, 12.94, 0.56], [2.31, 7.72, 4.18], [11.35, 3.37, 4.08], [11.17, 14.03, 9.26], [6.96, 12.51, 8.09], [6.58, 3.51, 0.26], [11.02, 4.13, 0.17], [10.36, 5.78, 6.84], [2.58, 13.76, 0.39], [14.26, 12.11, 9.93], [1.82, 13.86, 6.85], [10.91, 12.82, 5.56], [8.07, 8.89, 4.16], [11.05, 1.89, 13.36], [0.67, 3.45, 9.99], [8.88, 0.98, 9.03], [4.63, 10.25, 2.26], [0.79, 8.1, 7.73], [5.53, 7.3, 14.79], [3.26, 11.05, 9.64], [2.18, 7.63, 1.32], [5.34, 6.01, 2.44], [10.26, 11.51, 9.86], [7.9, 10.76, 0.31], [4.01, 13.01, 5.38]]}}, "density": {"method": "The volume that VASP's r²SCAN+rVV10 gave after the learned potential's quench.", "known_error": "It was about 4% under the measured density in 32 chalcogenide glasses and films.", "g_per_cm3": 5.4}, "thermal_conductivity": {"method": "Calculated by the harmonic theory of Allen and Feldman, in r²SCAN+rVV10 without spin, by our plane-wave PAW DFT code. That relaxed the cell's atoms again at its volume, to 0.003 eV/Å, and found its force constants by perturbation theory, at 300 eV and Γ. They were interpolated to 4×4×4 wavevectors. The long-ranged forces of the Born charges are left out in this cell, where the filled and empty levels at that k-point, which may be a defect's, lie within 0.5 eV, and the levels there are smeared by 0.05 eV. A mode's diffusivity sums its couplings to the others by the heat flux, and we gave that sum's delta function a Gaussian's standard deviation of 0.29 meV, which is four spacings of the lower half of the modes. The modes have Bose–Einstein statistics, and the structure is frozen at every temperature. Anharmonicity, the long free paths of sound waves, any electrons' heat and a film's interfaces are left out.", "known_error": "It usually reads low, and it failed its check on changes. For about 35 chalcogenide glasses and films at room temperature, it gave a median of about 0.75 of the measured value, and 0.6 to 1.15 for eight in ten. Most bulk selenides read about 0.7, as did Ge₂Sb₂Te₅, the best-measured film, while one laboratory's films and two Te-rich glasses mostly read high. It followed the changes among bulk Ge–Ga–Se glasses, but among like tellurides it did worse than assuming none. Other temperatures are unchecked, and many such glasses soften or crystallise below 600 K.", "at_300_k_w_per_m_k": 0.134, "along_x_y_and_z_at_300_k_w_per_m_k": [0.146, 0.139, 0.116], "by_temperature_w_per_m_k": {"100 K": 0.126, "150 K": 0.131, "200 K": 0.132, "250 K": 0.133, "300 K": 0.134, "400 K": 0.134, "500 K": 0.134, "600 K": 0.135}}, "run_times": ["r²SCAN+rVV10 relaxation, perturbation theory and Allen–Feldman sums in our DFT code (100 atoms): 3,143 s on 16 vCPUs (AMD EPYC)."]}